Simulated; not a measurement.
{"series": "TiH(N(CH3)2)2Cl*, on the clean faces of conductors", "what_changes": "the face", "about": "These values are gathered from the members' own records, and the series may have further members that aren't given here. A pair of members is compared in the methods that have both. The methods disagree on it if two put it in opposite orders, each by more than any stated margin, and it's otherwise too close to tell if one is within that margin. Signs are counted likewise. A percentage is null where the mean size is within the margin. Agreement between methods doesn't show that they're right.", "quantities": [{"quantity": "the energy of Ti(solid) + 4 CH4(g) + 2 NH3(g) + HCl(g) → TiH(N(CH3)2)2Cl* + 5 H2(g), in eV", "methods_and_checks": ["Plane-wave PAW DFT. rev-vdW-DF2 made the structures and vibrations, from starts that learned potentials proposed, and r²SCAN+rVV10, optB88-vdW and RPBE are single points on those structures. optB88-vdW is close kin to rev-vdW-DF2, so their agreement shows little, and RPBE has no dispersion, so it binds large fragments too weakly. A star marks what is adsorbed. Each fragment is alone in its cell on a clean face, where a film that grows is crowded and rough. Energies are electronic, with no zero-point energy unless they say so. Against 9 binding energies of H, O and small molecules on Ru, Rh and Ir, derived from measurements, the mean absolute error was 0.33 eV (29% of the mean size) in rev-vdW-DF2, 0.49 (43%) in r²SCAN+rVV10, 0.33 (29%) in optB88-vdW and 0.29 (25%) in RPBE. In rev-vdW-DF2, all of them were too strong. RPBE's error is mostly that of NH₃ and two alkanes, which it binds too weakly or not at all. In rev-vdW-DF2, 7 differences between them of over 0.2 eV (0.61 on average) were 25% off, and 100% had the right sign. So rev-vdW-DF2 missed our pass mark (0.2 eV and 25%, with differences under 50% off and 85% right in sign). Trends between faces are barely tested. No measured case had a halogen, a precursor or a large ligand, or was on Mo or a compound. In all 26 whole reactions that were checked against tabulated enthalpies (of metal halides, carbonyls and RuO₄), all four methods put the way from the gaseous precursor to the film too far uphill, by a mean 1.6 to 1.9 eV a molecule (47% to 57% of the mean size). Their spread doesn't show this error, and how it's shared among the steps is unknown."], "members": [{"member": "Al₃Ti(110)", "rev-vdW-DF2": -0.98, "r²SCAN+rVV10": -0.83, "optB88-vdW": -1.28, "RPBE": 1.66}, {"member": "γ-TiAl(110)", "rev-vdW-DF2": -1.17, "r²SCAN+rVV10": -1.06, "optB88-vdW": -1.47, "RPBE": 1.38}], "agreement": {"margin": 0.05, "all methods but RPBE": {"on_each_member's_sign": {"agree": 2, "disagree": 0}, "on_each_pair's_order": {"agree": 1, "disagree": 0}}, "all methods": {"on_each_member's_sign": {"agree": 0, "disagree": 2}, "on_each_pair's_order": {"agree": 1, "disagree": 0}}, "r²SCAN+rVV10 against rev-vdW-DF2": {"on_each_member's_sign": {"agree": 2, "disagree": 0}, "on_each_pair's_order": {"agree": 1, "disagree": 0}, "mean_difference": 0.13, "mean_absolute_difference_as_percent_of_the_mean_size": 12.1, "mean_absolute_difference_in_changes_between_members_as_percent_of_their_mean_size": 21.1}, "optB88-vdW against rev-vdW-DF2": {"on_each_member's_sign": {"agree": 2, "disagree": 0}, "on_each_pair's_order": {"agree": 1, "disagree": 0}, "mean_difference": -0.3, "mean_absolute_difference_as_percent_of_the_mean_size": 27.9, "mean_absolute_difference_in_changes_between_members_as_percent_of_their_mean_size": 0.0}, "RPBE against rev-vdW-DF2": {"on_each_member's_sign": {"agree": 0, "disagree": 2}, "on_each_pair's_order": {"agree": 1, "disagree": 0}, "mean_difference": 2.59, "mean_absolute_difference_as_percent_of_the_mean_size": 241.4, "mean_absolute_difference_in_changes_between_members_as_percent_of_their_mean_size": 47.4}}}]}